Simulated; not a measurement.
{"formula": "CrTi2Te6", "space_group": "C2/m", "property": "magnetic ground state among collinear orders", "method": {"name": "r²SCAN+rVV10", "program": "dft", "known_error": "On metals of V to Ni other than oxides and halides in our tests, it told rightly whether a magnet has a net moment or is an antiferromagnet in 82 of 96, made strong magnets' net moments 14% too large on average, and gave moments to 13 of 22 that have no magnetic order. Its competing phases and elements may have used any of our builds. Put on one zero, their energies agreed within 0.13 meV per atom in nine of ten, but about one magnetic run in fifty ended in another state."}, "notes": ["The moments are spins alone, and a site's is that within a sphere whose radius is about 0.4 of its atom's shortest bond.", "A label such as Te1 counts that element's sites, in the structure's order.", "The values with spin–orbit coupling rest on a further run, with no atom moved and the spins started along c. All the others leave it out.", "Plain r²SCAN's moments in the antiferromagnetic metals that we tested were about right where the measured ones are large, but 1 to 2 μB too high where those are about 2 μB or less. Plain r²SCAN also gives moments, small or large, to many metals that have no magnetic order."], "caution": "Some of these results are doubtful; see the notes after them.", "structure": {"cell": {"a": 14.576, "b": 3.809, "c": 9.264, "beta": 108.92}, "sites": [["Cr", "2a", 0, 0, 0], ["Ti", "4i", 0.3352, 0, 0.6718], ["Te", "4i", 0.0239, 0, 0.3049], ["Te", "4i", 0.3074, 0, 0.3595], ["Te", "4i", 0.362, 0, 0.9763]], "relaxed_in": "r²SCAN+rVV10", "starting_structure": "a calculated one from the Alexandria database"}, "values": {"magnetic_order": "antiferromagnetic", "kind_of_order_is_decided_in_this_method": false, "net_moment_μB_per_formula_unit": 0.0, "site_moments_μB": {"Cr": [2.99, -2.99], "Ti": [0.03, -0.03], "Te1": [0.06, -0.06], "Te3": [0.09, -0.09]}, "with_spin_orbit": {"sizes_of_spin_moments_μB": {"Cr": 3.0}}, "without_it_on_the_same_k_points": {"sizes_of_spin_moments_μB": {"Cr": 2.99}}, "list_of_orders": [{"order": "the ground state's order (spins opposed in none of the Cr–Cr pairs at 3.80 Å, all at 7.57 Å and all at 9.30 Å)", "energy_meV_per_magnetic_atom": -5.2}, {"order": "parallel spins", "energy_meV_per_magnetic_atom": 0}, {"order": "spins opposed in none of the Cr–Cr pairs at 3.80 Å, all at 7.57 Å and half at 9.30 Å", "energy_meV_per_magnetic_atom": 3.0}, {"order": "spins opposed in none of the Cr–Cr pairs at 3.80 Å, all at 7.57 Å and none at 9.30 Å", "energy_meV_per_magnetic_atom": 10.9}, {"order": "spins opposed in all of the Cr–Cr pairs at 3.80 Å, half at 7.57 Å and all at 9.30 Å", "energy_meV_per_magnetic_atom": 35}]}, "ground_state": {"method": "r²SCAN+rVV10", "program": "dft", "energy_above_hull_meV_per_atom": 3}, "notes_on_the_results": {"notes": ["By their coarse meshes of k-points, the list's energies can be several meV off.", "The magnetic order is undecided, since the lowest states are too close to rank with confidence. One of them has a net moment of 2.7 μB per formula unit, and the values are for another. Spins are parallel out to 3.81 Å, and opposed in all of the Cr–Cr pairs at 7.53 Å and in none at 7.62 Å.", "This is the lowest state found from eight collinear starts. The list's distances and energies, per Cr, are from rougher runs with fewer k-points, on the structure relaxed from parallel spins. With the two compared states relaxed and with the full k-points, this state lies 3.0 meV per Cr below parallel spins. The list leaves out further states, from +11.4 up."]}}